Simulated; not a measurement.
{"material": "amorphous Sb₃₉Se₂₈S₁₉Te₁₄", "nominal_atomic_percent": {"S": 19.0, "Sb": 39.0, "Se": 28.0, "Te": 14.0}, "how_its_cells_were_made": "A learned potential (a NEP) cooled 6 melts of about 100 atoms (starting temperature 1200 K) at 0.7 to 2.1 K/ps, under 0.3 GPa, and another, PET-MAD, annealed them. VASP, in r²SCAN+rVV10 without spin, then relaxed each glass's atoms and volume at 0 K. The melts were cooled under a load, which was chosen to bring six trial glasses near their measured densities. So fast a quench leaves more disorder than a real glass has, and the composition may really crystallise or unmix.", "cell": "Number 5 of 6. One cell's values scatter about the glass's.", "atoms_in_the_cell": {"S": 19, "Sb": 38, "Se": 28, "Te": 14}, "structure": {"method": "A learned potential's quench, last relaxed in r²SCAN+rVV10 by our DFT code.", "cubic_cell_side_angstrom": 14.437, "positions_angstrom": {"S": [[5.04, 4.08, 5.09], [13.81, 2.47, 0.24], [2.22, 12.06, 7.92], [12.03, 2.4, 3.65], [8.32, 10.36, 8.12], [0.5, 12.15, 2.37], [10.85, 2.69, 9.06], [8.95, 8.42, 10.82], [12.18, 8.28, 2.31], [3.84, 12.9, 12.59], [7.61, 10.79, 12.94], [10.42, 1.5, 12.57], [0.22, 5.93, 0.6], [7.18, 7.14, 6.22], [5.51, 12.72, 7.56], [8.75, 14.01, 8.74], [11.26, 4.84, 1.3], [10.46, 5.4, 6.45], [8.19, 5.28, 3.25]], "Sb": [[5.53, 8.88, 0.18], [6.95, 2.53, 3.34], [3.51, 13.07, 6.04], [8.46, 1.95, 11.11], [7.71, 12.39, 10.43], [13.59, 11.01, 11.22], [7.29, 0.39, 6.3], [4.1, 11.23, 9.33], [6.59, 10.71, 6.37], [10.23, 0.76, 3.43], [8.14, 6.37, 11.94], [14.06, 12.65, 6.42], [5.18, 3.71, 10.85], [12.18, 1.67, 10.89], [10.98, 5.11, 9.68], [8.09, 12.63, 0.17], [0.39, 7.43, 10.39], [3.38, 1.65, 3.22], [1.44, 3.74, 0.59], [6.24, 6.8, 3.32], [11.71, 7.01, 0.22], [8.82, 4.89, 0.87], [9.97, 12.17, 7.56], [11.0, 6.59, 4.14], [9.84, 9.76, 12.62], [4.76, 0.22, 14.16], [2.47, 14.22, 11.03], [13.77, 1.19, 2.34], [3.01, 4.39, 6.49], [13.1, 8.39, 6.9], [13.54, 2.19, 7.12], [1.31, 7.7, 13.65], [9.41, 7.41, 7.31], [2.53, 9.24, 6.28], [12.51, 11.73, 2.45], [1.19, 11.79, 0.01], [0.24, 7.63, 3.23], [6.62, 4.79, 7.04]], "Se": [[5.71, 12.5, 1.06], [10.48, 8.9, 5.35], [6.06, 0.09, 3.91], [13.1, 10.81, 8.04], [12.82, 14.26, 8.06], [9.09, 2.11, 5.52], [12.5, 8.45, 10.42], [2.59, 0.13, 1.21], [0.89, 7.09, 7.91], [1.2, 1.23, 5.94], [4.82, 9.12, 8.02], [14.33, 9.67, 4.94], [9.11, 7.54, 0.32], [10.45, 5.11, 12.22], [8.74, 1.88, 1.5], [6.92, 3.25, 12.78], [13.48, 10.37, 13.83], [3.74, 10.91, 4.59], [13.48, 6.04, 4.9], [4.93, 2.92, 1.57], [8.47, 12.66, 5.37], [5.58, 6.36, 0.82], [8.13, 5.21, 9.53], [5.85, 2.04, 9.0], [7.11, 14.33, 12.02], [12.09, 12.98, 4.72], [4.46, 5.61, 8.27], [1.32, 3.43, 3.15]], "Te": [[11.8, 14.01, 0.9], [2.94, 7.0, 4.59], [10.5, 12.0, 10.93], [3.31, 6.07, 12.39], [2.8, 9.22, 1.11], [7.0, 9.63, 3.17], [3.41, 1.65, 7.71], [0.02, 13.8, 12.43], [13.56, 4.25, 11.2], [3.06, 2.28, 12.24], [0.84, 2.96, 9.32], [5.03, 8.15, 11.86], [9.22, 10.77, 2.03], [1.87, 9.98, 11.09]]}}, "density": {"method": "The volume that VASP's r²SCAN+rVV10 gave after the learned potential's quench.", "known_error": "It was about 4% under the measured density in 32 chalcogenide glasses and films.", "g_per_cm3": 5.1}, "thermal_conductivity": {"method": "Calculated by the harmonic theory of Allen and Feldman, in r²SCAN+rVV10 without spin, by our plane-wave PAW DFT code. That relaxed the cell's atoms again at its volume, to 0.003 eV/Å, and found its force constants by perturbation theory, at 300 eV and Γ. They were interpolated to 4×4×4 wavevectors, with the long-ranged forces of the Born charges. A mode's diffusivity sums its couplings to the others by the heat flux, and we gave that sum's delta function a Gaussian's standard deviation of 0.35 meV, which is four spacings of the lower half of the modes. The modes have Bose–Einstein statistics, and the structure is frozen at every temperature. Anharmonicity, the long free paths of sound waves, any electrons' heat and a film's interfaces are left out.", "known_error": "It usually reads low, and it failed its check on changes. For about 35 chalcogenide glasses and films at room temperature, it gave a median of about 0.75 of the measured value, and 0.6 to 1.15 for eight in ten. Most bulk selenides read about 0.7, as did Ge₂Sb₂Te₅, the best-measured film, while one laboratory's films and two Te-rich glasses mostly read high. It followed the changes among bulk Ge–Ga–Se glasses, but among like tellurides it did worse than assuming none. Other temperatures are unchecked, and many such glasses soften or crystallise below 600 K.", "cautions": ["Some of these results are doubtful; see the notes after them."], "at_300_k_w_per_m_k": 0.181, "along_x_y_and_z_at_300_k_w_per_m_k": [0.203, 0.169, 0.172], "by_temperature_w_per_m_k": {"100 K": 0.163, "150 K": 0.173, "200 K": 0.178, "250 K": 0.18, "300 K": 0.181, "400 K": 0.183, "500 K": 0.183, "600 K": 0.184}, "notes_on_the_results": {"cautions": ["In this cell, some interpolated modes away from Γ are imaginary, and are left out."]}}, "notes_on_the_results": {"remarks": ["3 of the 6 melts showed Bragg peaks at first, and ended amorphous only when cooled again, faster."]}, "run_times": ["r²SCAN+rVV10 relaxation, perturbation theory with a field and Allen–Feldman sums in our DFT code (99 atoms): 1,207 s on 16 vCPUs (AMD EPYC)."]}